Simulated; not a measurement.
{"formula": "Rb2ZnBr4", "space_group": "Pnma", "property": "band gap", "method": {"name": "HSE06, without phonons or spin–orbit coupling, but for the values that name the coupling", "program": "dft"}, "structure": {"cell": {"a": 9.661, "b": 7.488, "c": 13.178}, "sites": [["Rb", "4c", 0.0207, 0.25, 0.1707], ["Rb", "4c", 0.3778, 0.25, 0.9163], ["Zn", "4c", 0.2741, 0.25, 0.5763], ["Br", "4c", 0.0205, 0.25, 0.9082], ["Br", "4c", 0.1849, 0.25, 0.4055], ["Br", "8d", 0.1746, 0.5079, 0.6548]], "relaxed_in": "r²SCAN+rVV10", "starting_structure": "a calculated one from the Materials Project"}, "values": {"band_gap_eV": 4.96, "gap_type": "direct", "valence_top_at": "Γ", "conduction_bottom_at": "Γ", "least_direct_gap_eV": 4.96, "band_gap_with_spin_orbit_eV": 4.87}, "ground_state": {"method": "r²SCAN+rVV10", "program": "dft", "energy_above_hull_meV_per_atom": 0, "band_gap_eV": 4.3, "magnetic_order": "none"}, "notes_on_the_results": {"notes": ["The gap with spin–orbit coupling is HSE06's, less the 0.09 eV that the coupling takes from the gap in r²SCAN on this structure."], "on_the_method": {"known_error": "In our tests on ten ionic halides to which it gave 4 to 6 eV, HSE06 was 1.1 to 2.6 eV narrower than the measured band gap."}}, "run_times": {"this_property": ["HSE06 single point with band energies (28 atoms, 8 k-points, bands at 4 k-points): 47 s on 32 vCPUs (Intel Xeon).", "r²SCAN single point (28 atoms, 12 k-points): 14 s on 4 vCPUs (Intel Xeon).", "r²SCAN single point (28 atoms, 54 k-points): 18 s on 16 vCPUs (Intel Xeon).", "r²SCAN single point with band energies (28 atoms, 12 k-points, bands at 47 k-points): 29 s on 16 vCPUs (Intel Xeon).", "r²SCAN single point with band energies (28 atoms, 12 k-points, bands at 4 k-points): 19 s on 4 vCPUs (Intel Xeon).", "r²SCAN+SOC single point with band energies (28 atoms, 12 k-points, with a search for the band edges over many further k-points): 43 s on 16 vCPUs (Intel Xeon).", "Together these used 51 vCPU-minutes.", "Of these, the runs added for a study of the band edges with spin–orbit coupling (methods run: r²SCAN, r²SCAN+SOC) used 26 vCPU-minutes.", "A calculation may also rest on runs that weren't added for it."]}}